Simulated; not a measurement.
{"formula": "Ta6CN", "space_group": "P-31c", "property": "electric field gradients and quadrupole couplings", "method": {"name": "r²SCAN", "program": "dft", "known_error": "In our tests on 74 crystals, 83 quadrupole couplings of various elements lay typically 10% from the measured ones, and within 25% four times in five, though small ones can be far off."}, "notes": ["The gradients are for atoms at rest. Vzz is the tensor's principal value of largest size. A coupling is the size of eQVzz/h, for the isotope's tabulated quadrupole moment Q (Stone, IAEA, INDC(NDS)-0833, 2021).", "Spin–orbit coupling is left out, which can move the gradients at and beside Ta. In our tests it moved some heavy elements' by next to nothing, and Bi's in Bi₂Se₃ by over half."], "caution": "Some of these results are doubtful; see the notes after them.", "structure": {"cell": {"a": 5.262, "c": 9.952}, "sites": [["Ta", "12i", -0.0002, 0.3333, 0.6242], ["C", "2c", "1/3", "2/3", 0.25], ["N", "2b", 0, 0, 0]], "relaxed_in": "r²SCAN", "starting_structure": "a calculated one from the Alexandria database"}, "values": {"sites": {"Ta": {"Vzz_1e21_V_per_m2": -22.5, "asymmetry": 0.32, "isotope": "181Ta", "quadrupole_coupling_size_MHz": 1722, "highest_NQR_line_MHz": 365}, "C": {"Vzz_1e21_V_per_m2": -0.2, "asymmetry": 0.0}, "N": {"Vzz_1e21_V_per_m2": 0.08, "asymmetry": 0.0, "Vzz_axis": "along c", "isotope": "14N", "quadrupole_coupling_size_MHz": 0.04, "highest_NQR_line_MHz": 0.03}}}, "ground_state": {"method": "r²SCAN", "program": "dft", "energy_above_hull_meV_per_atom": 108, "magnetic_order": "none"}, "notes_on_the_results": {"notes": ["By Löwdin's projections, N's p orbital along the axis of Vzz holds 1.39 electrons, and the two across it 1.39 each on average. These counts move charge from anions to cations, so they compare only between sites with like neighbours, and to about 0.03 electron. In our tests an imbalance of under 0.2 electron followed the gradient poorly.", "At Ta and C, a coarser mesh of k-points may change the gradient by up to a quarter, or by 0.04 × 10²¹ V/m² where it is small."]}, "run_times": {"this_property": ["r²SCAN single point with electric field gradients, 2 runs (16 atoms): 9 s (500 k-points) and 14 s (1,008 k-points) on 16 vCPUs (AMD EPYC).", "r²SCAN single point (16 atoms, 500 k-points): 13 s on 16 vCPUs (AMD EPYC).", "Together these used 9.6 vCPU-minutes."]}}